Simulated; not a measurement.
{"formula": "Mn2Au", "space_group": "I4/mmm", "property": "electric field gradients and quadrupole couplings", "method": {"name": "r²SCAN", "program": "dft", "known_error": "These runs use the DFT code's usual PAW data, as the ground state did."}, "notes": ["The gradients are for atoms at rest. Vzz is the tensor's principal value of largest size. A coupling is the size of eQVzz/h, for the isotope's tabulated quadrupole moment Q (Stone, IAEA, INDC(NDS)-0833, 2021).", "Spin–orbit coupling is left out, which can move the gradients at and beside Au. In our tests it moved some heavy elements' by next to nothing, and Bi's in Bi₂Se₃ by over half.", "The gradients are those of the magnetic state, whose order, uneven filling of the orbitals or slight distortion can give a site a gradient or an asymmetry that the structure's symmetry forbids. Where it makes a site's atoms differ, the largest is given. An NQR line leaves out the hyperfine field of that order, which would split it.", "The remaining notes are on the crystal's structure and ground state.", "r²SCAN can give a metal moments that are too large, or that the real one lacks, and can choose the wrong order.", "r²SCAN's large moments on Mn made several metals' volumes over 5% too large in our tests."], "caution": "Some of these results are doubtful; see the notes after them.", "values": {"sites": {"Mn": {"Vzz_1e21_V_per_m2": -1.58, "asymmetry": 0.0, "isotope": "55Mn", "quadrupole_coupling_size_MHz": 12.6, "highest_NQR_line_MHz": 3.79}, "Au": {"Vzz_1e21_V_per_m2": -22.1, "asymmetry": 0.0, "Vzz_axis": "along c (towards a neighbouring Mn)", "isotope": "197Au", "quadrupole_coupling_size_MHz": 293, "highest_NQR_line_MHz": 146}}}, "structure": {"cell": {"a": 3.324, "c": 8.479}, "sites": [["Mn", "4e", 0, 0, 0.3316], ["Au", "2a", 0, 0, 0]], "relaxed_in": "r²SCAN", "starting_structure": "a measured one from the Crystallography Open Database"}, "ground_state": {"method": "r²SCAN", "program": "dft", "energy_above_hull_meV_per_atom": 0, "magnetic_order": "antiferromagnetic"}, "notes_on_the_results": {"notes": ["By Löwdin's projections in the DFT code, Au's d orbitals hold 9.66 electrons, and dxy + dx²−y² − (dxz + dyz)/2 − dz² is +0.03, with z along the axis of Vzz. These counts move charge from anions to cations, so they compare only between sites with like neighbours, and to about 0.03 electron. A positive imbalance makes Vzz more positive, but uneven p orbitals, which aren't counted, often outweigh it.", "The gradient at Au is less sure than the known error says. Those of linear gold(I) were 11 to 38% too small, and those of square-planar gold(III) up to 1.9 mm/s off, most of all where the measured one is near zero.", "At Mn, a coarser mesh of k-points may change the gradient by up to a quarter, or by 0.04 × 10²¹ V/m² where it is small."]}, "run_times": {"this_property": ["r²SCAN single point with electric field gradients (3 atoms, 21,952 k-points, spin-polarised): 4.2 min on 16 vCPUs (Intel Xeon).", "r²SCAN single point with electric field gradients on a coarser k-mesh as a check (3 atoms, 9,000 k-points, spin-polarised): 75 s on 4 vCPUs (Intel Xeon).", "r²SCAN single point (3 atoms, 4,608 k-points, spin-polarised): 33 s on 4 vCPUs (AMD EPYC).", "Together these used 74 vCPU-minutes."]}}